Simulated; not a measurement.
{"formula": "BiTa3O9", "space_group": "P2_1/m", "property": "electronic permittivity and Born charges", "method": {"name": "HSE06 perturbation theory, with the ions held, on the structure from r²SCAN", "program": "dft", "known_error": "In our tests of HSE06 on 19 crystals without moments, the electronic permittivity was typically 2% from the measured one, and at worst 35% too low."}, "notes": ["Those differ slightly, which adds to the error of any difference between the runs, and can by itself fail a check.", "The indices and the reflectance, at normal incidence, hold well below the gap and above the vibrations, and the polarisability is by Clausius and Mossotti's relation. A single permittivity is a mean over directions, and the single index and the reflectance follow from the mean electronic permittivity. The principal indices are listed lowest first, and the birefringence is their spread.", "Tensors have x along a and y in the plane of a and b, and a Born tensor is that of the atom at its site's listed position, with a row for each direction of the field. An element's sites are numbered in the structure's order.", "The values leave out spin–orbit coupling.", "The remaining notes are on the crystal's structure and ground state.", "With spin–orbit coupling a gap in r²SCAN is usually too narrow, so it needn't be nearer the real one than the gap without."], "caution": "Some of these results are doubtful; see the notes after them.", "values": {"electronic_permittivity": 5.1, "refractive_index": 2.26, "principal_refractive_indices": [2.168, 2.303, 2.305], "birefringence": 0.137, "reflectance_below_the_gap": 0.149, "electronic_polarisability_Å3_per_formula_unit": 23.1, "electronic_permittivity_tensor": [[5.27, 0, 0.15], [0, 5.3, 0], [0.15, 0, 4.74]], "born_charges_e": [{"site": "Bi", "mean": 5.17, "tensor": [[6.17, 0, 0.67], [0, 5.5, 0], [0.41, 0, 3.83]]}, {"site": "Ta1", "mean": 8.42, "tensor": [[7.45, -1.35, -0.71], [1.22, 9.17, 0.24], [1.31, 0.04, 8.65]]}, {"site": "Ta2", "mean": 6.88, "tensor": [[7.25, -0.24, 0.39], [-0.91, 7.13, -0.46], [-0.27, -0.17, 6.27]]}, {"site": "O1", "mean": -3.29, "tensor": [[-1.4, 0, 0.17], [0, -6.93, 0], [-0.11, 0, -1.55]]}, {"site": "O2", "mean": -3.08, "tensor": [[-2.19, 0, -0.83], [0, -5.2, 0], [-0.89, 0, -1.85]]}, {"site": "O3", "mean": -3.03, "tensor": [[-2.57, 0, 0.47], [0, -5.21, 0], [0.71, 0, -1.32]]}, {"site": "O4", "mean": -3.14, "tensor": [[-3.92, 0.41, 1.53], [0.58, -1.86, 0.55], [1.44, 0.56, -3.65]]}, {"site": "O5", "mean": -2.97, "tensor": [[-3.42, 0.39, 0.49], [0.23, -2.66, -0.48], [0.77, -0.39, -2.83]]}, {"site": "O6", "mean": -2.86, "tensor": [[-3.63, -0.13, -2.3], [0.04, -1.27, 0.15], [-2.65, 0.05, -3.66]]}]}, "structure": {"cell": {"a": 5.393, "b": 7.545, "c": 8.25, "beta": 92.55}, "sites": [["Bi", "2e", 0.0409, 0.25, 0.438], ["Ta", "2a", 0, 0, 0], ["Ta", "4f", 0.4729, 0.0062, 0.6995], ["O", "2e", 0.087, 0.25, 0.9838], ["O", "2e", 0.3518, 0.25, 0.6601], ["O", "2e", 0.435, 0.25, 0.3122], ["O", "4f", 0.1573, 0.5563, 0.789], ["O", "4f", 0.2664, 0.537, 0.4681], ["O", "4f", 0.3176, 0.55, 0.1228]], "relaxed_in": "r²SCAN", "starting_structure": "a calculated one from the Alexandria database"}, "ground_state": {"method": "r²SCAN", "program": "dft", "energy_above_hull_meV_per_atom": 11, "magnetic_order": "none"}, "notes_on_the_results": {"notes": ["The field's k-mesh was a little too coarse. So HSE06's response is corrected by two thirds of the change that r²SCAN shows from that mesh to a converged one, since HSE06's electronic permittivity changed by about that share in our tests. Uncorrected, the mean electronic permittivity is 5.05.", "The structure's stability wasn't tested in HSE06. In r²SCAN a vibration at Γ is imaginary, at 64i cm⁻¹.", "The remaining notes are on the crystal's structure and ground state.", "Without spin–orbit coupling, a wide gap in r²SCAN of an oxide of Bi is typically within about 10% of the measured edge of absorption."]}, "run_times": {"this_property": ["HSE06 single point (26 atoms, 12 k-points): 18 s on 16 vCPUs (AMD EPYC).", "HSE06 DFPT permittivity and Born charges with their ground state (26 atoms, 12 k-points): 13 min on 16 vCPUs (AMD EPYC).", "r²SCAN DFPT permittivity and Born charges with their ground state (26 atoms, 12 k-points): 75 s on 16 vCPUs (AMD EPYC).", "r²SCAN DFPT permittivity and Born charges with their ground state (26 atoms, 24 k-points, further k-points of its own for the field's response): 36 s on 16 vCPUs (AMD EPYC).", "Together these used 4.0 vCPU-hours."]}}